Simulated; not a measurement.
{"formula": "CoNiPt14", "space_group": "Amm2", "property": "a calculation that gave no result", "of": {"calculation": "magnetocrystalline anisotropy", "settings": {"functional": "r2SCAN", "self-consistent": false}}, "method": {"name": "magnetocrystalline anisotropy, for the crystal as relaxed in r²SCAN", "program": "dft"}, "notes": ["The remaining notes are on the crystal's structure and ground state.", "r²SCAN puts the magnetic metals Cr, Fe and Co too low in energy beside many of their compounds, so one that has been made can seem unstable, most of all where that element is among its competing phases.", "r²SCAN can give a metal moments that are too large, or that the real one lacks, and can choose the wrong order."], "structure": {"cell": {"a": 9.123, "b": 5.501, "c": 9.532}, "sites": [["Co", "2a", 0, 0, 0], ["Ni", "2a", 0, 0, 0.5061], ["Pt", "2b", 0.5, 0, 0.3299], ["Pt", "2b", 0.5, 0, 0.8311], ["Pt", "4c", 0.2445, 0, 0.1658], ["Pt", "4c", 0.2454, 0, 0.6657], ["Pt", "4d", 0, 0.2497, 0.748], ["Pt", "4e", 0.5, 0.2502, 0.0799], ["Pt", "8f", 0.2381, 0.2497, 0.9184]], "relaxed_in": "r²SCAN", "starting_structure": "a calculated one from the Alexandria database"}, "ground_state": {"method": "r²SCAN", "program": "dft", "energy_above_hull_meV_per_atom": 53, "magnetic_order": "ferromagnetic"}, "notes_on_the_results": {"notes": ["The anisotropy is not settled, since the finest k-mesh gives K = 0.85 MJ/m³, but only to within about 0.45. Spin–orbit coupling is added to the collinear state by second variation. In r²SCAN the spin moments within atomic spheres are Co 2.36, Ni 1.12, Pt1 0.29, Pt2 0.30, Pt3 0.35, Pt4 0.30, Pt5 0.39, Pt6 0.28, Pt7 0.34 μB. The net spin moment gives μ₀M = 0.38 T. The magnetic atoms are taken to be those of Co and Ni. The finest k-mesh has 5,292 points, with 136 empty bands and a smearing of 0.1 eV."]}, "run_times": {"this_calculation": ["r²SCAN single point with force-theorem magnetic anisotropy, 3 runs (16 atoms, 196 k-points, spin-polarised): from 12 min to 37 min (5,292-point k-mesh for the non-self-consistent bands) on 16 vCPUs, summing to 73 min.", "pymatgen, Ewald sums of magnetic dipoles: 1 s on 4 vCPUs (AMD EPYC).", "Together these used 20 vCPU-hours."]}}